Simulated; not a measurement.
{"formula": "AgAl", "space_group": "Pmmn", "property": "orbital make-up of the electronic states", "method": {"name": "r²SCAN, with Löwdin's projections of the states", "program": "our DFT code", "known_error": "In our tests on 61 crystals, our DFT code and VASP agreed within 0.05 eV on a centre and 1 point on a share nine times in ten, but another choice of orbitals often changes a share by 10 to 60% of itself, and typically moves a centre by 0.1 eV, or by 0.3 for an early metal's d and 0.7 for a metal's p."}, "notes": ["Our DFT code projects the states on free atoms' orbitals, made orthogonal by Löwdin's method, and our own script averages over energy, so counts and shares are approximate.", "A shell's centre is the mean energy of the middle 80% of its filled states, over all its element's atoms, and its marks are the means around their 10% and 90% points. Its count includes its share of the bonds, so a formally empty shell has one too.", "Energies are from the Fermi level, and states are counted down to −12 eV, or −17 for Al 3p. A shell may have gaps between its marks, so its centre is a mean and needn't be a level. Weight in a distant band can pull a mark far out, and the centre too.", "Densities of states are of both spins, and are converged to about 5%, except beside narrow peaks and in dips. Those at the Fermi level are averaged over about 0.1 eV, so beside a steep edge they take in its tail.", "The rest of the states lies in shells that aren't named, such as most elements' outer s, or in no orbital, as between the atoms. Most metals' empty p shells aren't projected on, so their neighbours' counts and shares take in part of that weight."], "values": {"filled_shells": {"Ag 4d": {"electrons_per_atom": 9.8, "centre_eV": -5.83, "lower_mark_eV": -7.0, "upper_mark_eV": -4.4}, "Al 3p": {"electrons_per_atom": 2.4, "centre_eV": -4.21, "lower_mark_eV": -8.2, "upper_mark_eV": -0.9}}, "states_at_the_fermi_level_per_eV_per_atom": 0.22, "mean_states_per_eV_per_atom_in_ranges_from_the_fermi_level": {"−1.5 to 0 eV": 0.27, "−0.3 to 0 eV": 0.23, "0 to 0.3 eV": 0.18, "0 to 1.5 eV": 0.28}, "shares_at_the_fermi_level_percent": {"Al 3p": 52, "Ag 4d": 11, "the rest": 37}, "states_at_the_fermi_level_per_eV_per_atom_of_its_element": {"Ag 4d": 0.046, "Al 3p": 0.23}}, "structure": {"origin_choice": 2, "cell": {"a": 2.902, "b": 4.719, "c": 4.765}, "sites": [["Ag", "2a", 0.25, 0.25, 0.1036], ["Al", "2b", 0.25, 0.75, 0.4061]], "relaxed_in": "r²SCAN", "starting_structure": "a calculated one from the Alexandria database"}, "ground_state": {"method": "r²SCAN", "program": "our DFT code", "energy_above_hull_meV_per_atom": 0, "magnetic_order": "none"}, "notes_on_the_results": {"notes": ["Within 1.5 eV of the Fermi level the density of states, per eV and atom and averaged over about 0.1 eV, is highest (0.38) at +1.30 eV. Within 1.5 eV of the Fermi level it is lowest (0.17) at +0.25 eV."]}, "run_times": {"this_property": ["Our DFT code, r²SCAN single point with density of states (4 atoms, 768 k-points, 4,508-point k-mesh for the density of states): 26 s on 4 vCPUs (AMD EPYC)."]}}